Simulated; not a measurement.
{"step": "O2* → 2 O*", "covered_by": "(MeCp)*, 2 in the cell, or 1.2 a nm²", "abbreviations": {"MeCp": "methylcyclopentadienyl, C6H7"}, "face": "Ir(111)", "about": "Part of a network of reactions for the thermal atomic layer deposition of Ir on itself. The slab was cut from the crystal at rev-vdW-DF2's lattice (a = 3.859 Å), and is 11.1 Å thick, with its lowest 67% of atoms held. In rev-vdW-DF2's tests of this slab with Cl, CO and an adatom, a finer k-mesh than the energies' moved an energy of adsorption by up to 0.02 eV (1.0%), a wider cell (where the site was the same) by 0.05 eV (2.3%), and more held layers by 0.06 eV (2.9%), where the percentages are of those energies' mean size.", "method": "Plane-wave PAW DFT in our DFT code. rev-vdW-DF2 made the structures and vibrations, from starts that learned potentials proposed, and r²SCAN+rVV10, optB88-vdW and RPBE are single points on those structures. optB88-vdW is close kin to rev-vdW-DF2, so their agreement shows little. RPBE has no dispersion, so it binds large fragments too weakly, to the slab and to each other. A star marks what is adsorbed. Energies are electronic, with no zero-point energy unless they say so. PET-MAD ran with D3 dispersion. The slab is Ir150, with its lowest 100 atoms held, in a cell of 1.61 nm² by 27.5 Å, with a dipole correction. Its k-mesh is 2×2 shifted for structures and 3×3 shifted for energies, which are extrapolated from a Gaussian smearing of 0.2 eV. Each energy had a search for lower electronic states. rev-vdW-DF2's also tested for a magnet, and the other methods have spin only where it found one. In a bond or a structure the slab's atoms are marked (s) and the layer's (l), and z is from the slab's highest atom under the layer alone. Atoms count as bonded within 1.22 times the sum of their covalent radii plus 0.1 Å, and hollows of different stacking aren't told apart. Wavenumbers are with the slab held still, so by the reduced mass the stretch of a bond to one of its atoms is too low, by up to about half where that atom is much the lighter. The layer is held still too, so the stretch of a heavy atom's bond to one of its light atoms can be several times too low. The layer's copies are spectators, and whatever the equation names is added to them. Every structure has that same count, which stay whole on the slab but are arranged anew, and its energy is taken against the layer alone, as its own search arranged it, which needn't be the lowest way. What is added can squeeze the spectators into the rest of a small cell, which can cost more than on a wide face at this coverage. Only a metal atom that is added, bare or in a complex, may bond to spectators, and not if one of its ligands is their like. Any other bond to one counts as another species, and so as another step. Whether such a layer would form, or last at a process's temperature, isn't tested here. Each reactant and product is at its lowest found, in a cell of its own with the whole layer. But O2* was sought by landing the free molecule, so a lower form may lie behind a barrier. A path may pass through such a form, and the values still count from the given one.", "the_layer_alone_in_rev-vdW-DF2": {"copies_by_their_bonds": {"C to 1 Ir (×5)": 2}}, "search": "The learned potential PET-MAD began 18 scans and 40 guesses with the bonds half made, tried tops in 64 further arrangements of the spectators, and refined the lowest. DFT tried 4 of its lowest paths, and a lower one may exist. Moves between sites, of the spectators too, are taken to be faster than the step.", "known_errors": ["Against 15 barriers of small molecules on Ru, Rh, Ir and NiAl, derived from measurements (three are those of functionals that match molecular beams, one of them RPBE), the mean absolute error was 0.41 eV (46% of the mean size) in rev-vdW-DF2, 0.50 (55%) in r²SCAN+rVV10, 0.35 (39%) in optB88-vdW and 0.16 (18%) in RPBE. On average rev-vdW-DF2 put the 7 from the gas 0.56 eV (77%) too low, the 5 splittings on the surface 0.29 eV (31%) too low and the 3 recombinations 0.28 eV (22%) too high. In rev-vdW-DF2, 29 differences between them of over 0.2 eV (0.87 on average) were 58% off, and 86% had the right sign. So rev-vdW-DF2 missed our pass mark (0.2 eV and 25%, with differences under 50% off and 85% right in sign). RPBE met it. Trends between faces are barely tested. No measured case had a halogen, a precursor or a large ligand, or was on Mo or a silicide.", "That check is of clean faces. Among spectators only two values were checked, water's binding among O on Ru and CO's barrier to burning among O on Rh (with 0.44 of a layer, against the measured 0.5), and the mean absolute error was 0.18 eV (20% of the mean size) in rev-vdW-DF2, 0.33 (37%) in r²SCAN+rVV10, 0.18 (21%) in optB88-vdW and 0.27 (30%) in RPBE. These are too few for a pass.", "A lower arrangement may exist. A fragment that is no step's reactant has seldom had such a start.", "Of 161 random states and tops on covered faces, a search twice as long from another seed found one lower by over 0.1 eV for 29 (18%), by 1.12 eV at most, and only a higher one for 25. It found one for 1 of the 2 that had none.", "In 14 random cases with no spin in the narrower cells, VASP's r²SCAN+rVV10 gave the saddles' heights over their two ends within 0.008 eV of this program's on average (1.0% of their mean size), and 0.04 eV at worst."], "outcome": "The top is a saddle that was converged on DFT's forces, with a negative curvature along its mode. DFT relaxations from its two sides gave the structures before and after it. Those could stop at 0.05 eV/Å, so either may be a shelf and no true minimum.", "top_above_the_reactants_eV": {"covered": {"rev-vdW-DF2": 0.08, "r²SCAN+rVV10": 0.17, "optB88-vdW": 0.06, "RPBE": 0.11, "range": "0.11 eV, 105% of their mean size (0.11 eV without RPBE)"}, "clean": {"rev-vdW-DF2": 0.13, "r²SCAN+rVV10": 0.22, "optB88-vdW": 0.1, "RPBE": 0.13}}, "top_above_the_free_molecule_eV": {"covered": {"rev-vdW-DF2": -1.65, "r²SCAN+rVV10": -1.52, "optB88-vdW": -1.7, "RPBE": -0.82, "range": "0.88 eV, 62% of their mean size (0.18 eV without RPBE)", "signs": "agree"}, "clean": {"rev-vdW-DF2": -1.46, "r²SCAN+rVV10": -1.32, "optB88-vdW": -1.51, "RPBE": -0.73}}, "top_above_the_products_eV": {"covered": {"rev-vdW-DF2": 2.34, "r²SCAN+rVV10": 2.63, "optB88-vdW": 2.3, "RPBE": 2.12, "range": "0.51 eV, 22% of their mean size (0.33 eV without RPBE)"}, "clean": {"rev-vdW-DF2": 2.5, "r²SCAN+rVV10": 2.8, "optB88-vdW": 2.47, "RPBE": 2.3}}, "reaction_energy_eV": {"covered": {"rev-vdW-DF2": -2.25, "r²SCAN+rVV10": -2.46, "optB88-vdW": -2.23, "RPBE": -2.02, "range": "0.44 eV, 20% of their mean size (0.23 eV without RPBE)", "signs": "agree"}, "clean": {"rev-vdW-DF2": -2.37, "r²SCAN+rVV10": -2.57, "optB88-vdW": -2.37, "RPBE": -2.16}}, "rise_of_the_top_from_the_clean_face_eV": {"rev-vdW-DF2": -0.18, "r²SCAN+rVV10": -0.2, "optB88-vdW": -0.2, "RPBE": -0.09, "range": "0.11 eV, 66% of their mean size (0.02 eV without RPBE)", "signs": "agree"}, "rates": {"about": "By transition-state theory, at kT/h over the highest in free energy of the top and the two sides, with no tunnelling, diffusion or count of equivalent paths. Where two fragments meet, a constant is per site, and is to be multiplied by both coverages. The adsorbate's atoms vibrate harmonically on a rigid slab, with imaginary modes and those under 50 cm⁻¹ raised to that, which understates the entropy of what is loosely bound. They leave out the layer's own vibrations and the entropy of its arrangements.", "°C": [200, 300, 400], "forward": {"rev-vdW-DF2_zero_point_change_to_the_top_eV": -0.03, "rev-vdW-DF2_prefactor_over_the_top_at_300_°C_per_s": "7.7e+12", "log10_rate_constant_per_s": {"rev-vdW-DF2": [12.3, 12.4, 12.5], "r²SCAN+rVV10": [11.3, 11.6, 11.9], "optB88-vdW": [12.5, 12.6, 12.7], "RPBE": [12.0, 12.2, 12.3], "range": [1.2, 1.0, 0.8], "range_without_RPBE": [1.2, 1.0, 0.8]}}, "backward": {"rev-vdW-DF2_zero_point_change_to_the_top_eV": -0.03, "rev-vdW-DF2_prefactor_over_the_top_at_300_°C_per_s": "1.7e+13", "log10_rate_constant_per_s": {"rev-vdW-DF2": [-11.3, -7.0, -4.0], "r²SCAN+rVV10": [-14.4, -9.6, -6.1], "optB88-vdW": [-10.9, -6.7, -3.7], "RPBE": [-9.1, -5.1, -2.4], "range": [5.3, 4.5, 3.7], "range_without_RPBE": [3.5, 2.9, 2.4]}}, "from_the_gas": {"about": "Of an ideal gas that is trapped at every collision, and then either leaves or takes this step, on 15 sites a nm². It assumes a free way to where the path begins, which may be a ready hole in the layer, so the real chance may be orders of magnitude lower.", "collisions_per_site_and_s_at_10_Pa": [14000.0, 13000.0, 12000.0], "log10_chance_per_collision_if_the_way_in_is_free": {"rev-vdW-DF2": [0.0, 0.0, 0.0], "r²SCAN+rVV10": [0.0, 0.0, 0.0], "optB88-vdW": [0.0, 0.0, 0.0], "RPBE": [0.0, 0.0, 0.0], "range": [0.0, 0.0, 0.0], "range_without_RPBE": [0.0, 0.0, 0.0]}}}, "in_rev-vdW-DF2": {"apart": {"O2*": "O to 1 Ir (×2)", "O*": "O to 3 Ir"}, "along_the_path": {"before": {"eV_against_the_top_on_the_structures_mesh": -0.09, "parting_O1–O2_Å": 1.43, "bonded": "O to 1 Ir (×2)"}, "top": {"eV_against_the_top_on_the_structures_mesh": 0.0, "parting_O1–O2_Å": 1.68, "bonded": "O to 1 Ir (×2)"}, "after": {"eV_against_the_top_on_the_structures_mesh": -0.41, "parting_O1–O2_Å": 2.73, "bonded": "O to 1 Ir (×2)"}}, "at_the_top": {"bonds_to_the_slab_Å": {"O1–Ir(s)": [1.89], "O2–Ir(s)": [1.89]}, "bader_charge_e": -0.94, "bader_charges_e": {"O1": -0.48, "O2": -0.47}, "work_function_eV": {"the_layer_alone": 4.43, "with_it": 4.63}, "wavenumbers_cm-1": "376i 136 219 300 556 599", "to_the_nearest_spectators_Å": ["O1–H(l) 2.34", "O2–H(l) 2.42"], "structure_Å": "O1 0.00 0.00 1.75; O2 -0.85 1.45 1.76; Ir(s) 0.25 -0.41 -0.08; Ir(s) -1.12 1.89 -0.05; H(l) 0.50 -2.18 2.44; H(l) 0.96 2.94 2.35"}}, "notes": ["Some of the clean face's values are from a cell of another width."], "doubts": ["The barrier to getting through the layer from the gas has no estimate here, and may be what limits this step."], "run_times": ["a search for a fragment's layers with the learned potential PET-MAD (241 atoms): 2,875 s on 16 vCPUs (AMD EPYC).", "anneals by molecular dynamics, and relaxations with a learned potential, and not DFT (176 atoms): 143 s on one shared H100.", "relaxations with a learned potential, and not DFT (176 atoms): 1 s on one shared H100.", "rev-vdW-DF2 relaxation of a slab in our DFT code, 5 runs (176 atoms): 231 to 482 s each on 16 vCPUs (AMD EPYC, Intel Xeon).", "a run of our DFT code that needed more memory, 3 runs (176 to 178 atoms): 239 to 361 s each on 16 vCPUs (AMD EPYC, Intel Xeon).", "rev-vdW-DF2 single point on a slab in our DFT code, with a search for lower electronic states, 3 runs (176 to 178 atoms): 678 to 2,979 s each on 32 vCPUs (AMD EPYC, Intel Xeon).", "a search for a fragment's poses with the learned potential PET-MAD (152 atoms): 382 s on 16 vCPUs (Intel Xeon).", "a search for a step's saddles with the learned potential PET-MAD, 2 runs (152 to 178 atoms): 1,173 to 1,360 s each on 16 vCPUs (AMD EPYC).", "a search for a fragment's poses among spectators with the learned potential PET-MAD (178 atoms): 441 s on 16 vCPUs (AMD EPYC).", "rev-vdW-DF2 search for a saddle and its ends in our DFT code, with the learned potential PET-MAD choosing the steps (178 atoms): 8,685 s on 16 vCPUs (Intel Xeon).", "r²SCAN+rVV10 single point on a slab in our DFT code, with a search for lower electronic states, 2 runs (176 to 178 atoms): 630 to 897 s each on 16 vCPUs (AMD EPYC, Intel Xeon).", "optB88-vdW single point on a slab in our DFT code, with a search for lower electronic states, 2 runs (176 to 178 atoms): 272 to 334 s each on 16 vCPUs (AMD EPYC, Intel Xeon).", "RPBE single point on a slab in our DFT code, with a search for lower electronic states, 2 runs (176 to 178 atoms): 196 to 392 s each on 16 vCPUs (AMD EPYC, Intel Xeon).", "rev-vdW-DF2 single point on a slab in our DFT code, with a search for lower electronic states (176 atoms): 246 s on 16 vCPUs (AMD EPYC).", "rev-vdW-DF2 force constants of an adsorbate by finite differences in our DFT code (178 atoms): 829 s on 16 vCPUs (AMD EPYC)."]}